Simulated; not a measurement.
{"formula": "Mg2GaCr3S8", "space_group": "R-3m", "property": "Bader charges", "method": {"name": "r²SCAN, with Bader's analysis of the density", "program": "our DFT code", "known_error": "In our tests on over 100 crystals, our DFT code's and VASP's mean charges of an element differed by 0.01 e in the median, and by about 0.3 e at most, in perchlorates, where our DFT code's match a calculation with all the electrons."}, "notes": ["A Bader charge is not an oxidation state: in a salt it's usually smaller, and in an alloy it also counts how the atoms share the space.", "Our own script averages the atoms' charges, and gives any maximum of the density on a bond between two like atoms of a non-metal or metalloid to those atoms.", "The remaining notes are on the crystal's structure and ground state.", "r²SCAN can choose the wrong magnetic order, or give one to a crystal that really has none."], "caution": "The crystal's structure or ground state is in some doubt; see the notes after the results.", "structure": {"cell": {"a": 7.217, "c": 17.694}, "sites": [["Mg", "6c", 0, 0, 0.3756], ["Ga", "3a", 0, 0, 0], ["Cr", "9d", 0.5, 0, 0.5], ["S", "6c", 0, 0, 0.2378], ["S", "18h", 0.151, 0.849, 0.0887]], "relaxed_in": "r²SCAN", "starting_structure": "a calculated one from the Materials Project"}, "values": {"mean_charges_e": {"Mg": 1.67, "Ga": 1.4, "Cr": 1.44, "S": -1.13}, "mean_basin_volumes_Å3": {"Mg": 6.4, "Ga": 10.3, "Cr": 9.8, "S": 26.7}}, "ground_state": {"method": "r²SCAN", "program": "our DFT code", "energy_above_hull_meV_per_atom": 28, "magnetic_order": "antiferromagnetic"}, "notes_on_the_results": {"notes": ["The remaining notes are on the crystal's structure and ground state.", "Without a U, the gap in r²SCAN of a compound with moments on an open d shell can be several times too narrow."]}, "run_times": {"this_property": ["Our DFT code, r²SCAN single point with Bader charges (28 atoms, 98 k-points, spin-polarised): 45 s on 16 vCPUs (AMD EPYC)."]}}